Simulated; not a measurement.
{"formula": "CrGeVO6", "space_group": "P4_2nm", "property": "magnetocrystalline anisotropy and orbital moments", "method": {"name": "r²SCAN with spin–orbit coupling, in the projected form, by second variation, without the spins' canting", "program": "dft", "known_error": "On insulators with first-row d³ or high-spin d⁵ ions in our tests, it missed the measured anisotropy by up to 0.35 meV per magnetic atom. On eight of those in the DFT code, second variation missed by up to 0.13 meV, which was half of that crystal's measured value, and gave the wrong sign for one with a tiny anisotropy. r²SCAN has no unique form for spins that can tilt. On 60 random magnets with small cells, in the DFT code but with older PAW data and coarser k-meshes, the spin–orbit part in its multicollinear form, which we trust less, differed from the projected form's by a median of 21%, and had the other sign for 6."}, "notes": ["The anisotropy is for 0 K, and includes the dipolar energy. We haven't tested the orbital moments against measurements.", "The remaining notes are on the crystal's structure and ground state.", "In our tests on oxides, the gap in r²SCAN with a U missed measured ones by 0.5 eV on average, and was about as often too wide as too narrow.", "r²SCAN+U can choose the wrong magnetic order, or give one to a crystal that really has none."], "caution": "Some of these results are doubtful; see the notes after them.", "values": {"anisotropy_constant_MJ_per_m3": -0.067, "anisotropy_energy_meV_per_magnetic_atom": -0.037, "easy_plane_at_right_angles_to": "c", "direction_is_clear_of_the_known_error": false, "orbital_moments_μB": {"spins along c": {"Cr": -0.024, "V": 0.0}, "spins along a": {"Cr": -0.024, "V": -0.002}}}, "structure": {"cell": {"a": 4.488, "c": 8.626}, "sites": [["Cr", "2a", 0, 0, 0], ["Ge", "2a", 0, 0, 0.3323], ["V", "2a", 0, 0, 0.672], ["O", "4c", 0.1883, 0.1883, 0.4992], ["O", "4c", 0.1975, 0.1975, 0.1714], ["O", "4c", 0.1994, 0.1994, 0.8222]], "relaxed_in": "r²SCAN+U (U = 1 eV on Cr and 1 eV on V)", "starting_structure": "a calculated one from the Alexandria database"}, "ground_state": {"method": "r²SCAN+U", "program": "dft", "energy_above_hull_meV_per_atom": 58, "magnetic_order": "antiferromagnetic"}, "notes_on_the_results": {"notes": ["In the calculated order, spins are opposed in all of the Cr–Cr pairs at 4.49 Å and in half at 5.35 Å. The real crystal's pattern can be another.", "Spin–orbit coupling is added to the collinear state by second variation. In r²SCAN the spin moments within atomic spheres are Cr ±2.27, V ±0.07 μB. This calculation leaves out the U, so its moments and gap differ from the ground state's. Without spin–orbit coupling, and on a rough k-mesh, the gap is about 0.7 eV.", "The spins come out lying in the plane at right angles to c. Along c they cost 0.0365 meV per magnetic atom more, so K = −0.067 MJ/m³. K is less than semilocal functionals usually miss by in an insulator, so which direction is easier isn't settled.", "In meV per magnetic atom, the energy along a less that along c is made of −0.048 from spin–orbit coupling in second variation and +0.011 from the dipolar fields between the atoms (without a sample's shape). Half the change in each element's spin–orbit energy is Cr −0.050, Ge +0.000, V +0.005, O −0.003. That splits what two elements cause together equally between them, and would add up to the first part if second order were exact.", "Orbital moments are means over a site's atoms, projected on orthogonalised (Löwdin) atomic orbitals, in second variation, and positive where parallel to the atom's spin.", "The dipolar part is summed over the spin density of the run without spin–orbit coupling. It leaves out each atom's field on itself, taking an atom to be all the points that lie nearest to it. With touching spheres as the atoms, it would be +0.006 meV per magnetic atom, in place of +0.011.", "In its projected form, r²SCAN sees the spin density only along the direction that is being tested, so a tilt of the spins away from that direction has no exchange field. Symmetry lets the spins cant when they lie along some of these directions. The projected form leaves out the energy of that canting, which can exceed the whole anisotropy, and reverse its sign. Second variation in the multicollinear form, which includes canting but can also give an ion a false anisotropy, above all one of spin ½, would make the whole energy along a less that along c −0.045 meV per magnetic atom, in place of −0.037.", "The finest k-mesh has 600 points, with a smearing of 0.05 eV. The directions are compared by their free energies at that smearing. The PAW data and the cutoff, of 594 eV, are the defaults of the DFT code."]}, "run_times": {"this_property": ["r²SCAN single point (36 atoms, 75 k-points, spin-polarised): 14 s on 8 vCPUs (Intel Xeon).", "NumPy and SciPy, dipolar sum over the spin density: 9 s on 8 vCPUs (Intel Xeon).", "r²SCAN single point with force-theorem magnetic anisotropy, continued from the converged state, 2 runs (36 atoms, 75 k-points, 600-point k-mesh for the non-self-consistent bands, spin-polarised): 3.0 to 3.9 min each on 8 vCPUs (Intel Xeon).", "Together these used 58 vCPU-minutes."]}}